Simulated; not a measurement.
{"series": "AlH3I* → AlH2I* + H*, on the clean faces of conductors", "what_changes": "the face", "about": "These values are gathered from the members' own records, and the series may have further members that aren't given here. A pair of members is compared in the methods that have both. The methods disagree on it if two put it in opposite orders, each by more than any stated margin, and it's otherwise too close to tell if one is within that margin. Signs are counted likewise. A percentage is null where the mean size is within the margin. Agreement between methods doesn't show that they're right.", "quantities": [{"quantity": "the reaction's energy, in eV", "methods_and_checks": ["Plane-wave PAW DFT. rev-vdW-DF2 made the structures and vibrations, from starts that learned potentials proposed, and r²SCAN+rVV10, optB88-vdW and RPBE are single points on those structures. optB88-vdW is close kin to rev-vdW-DF2, so their agreement shows little, and RPBE has no dispersion, so it binds large fragments too weakly. A star marks what is adsorbed. Each fragment is alone in its cell on a clean face, where a film that grows is crowded and rough. Energies are electronic, with no zero-point energy unless they say so. Against 9 binding energies of H, O and small molecules on Ru, Rh and Ir, derived from measurements, the mean absolute error was 0.33 eV (29% of the mean size) in rev-vdW-DF2, 0.49 (43%) in r²SCAN+rVV10, 0.33 (29%) in optB88-vdW and 0.29 (25%) in RPBE. In rev-vdW-DF2, all of them were too strong. RPBE's error is mostly that of NH₃ and two alkanes, which it binds too weakly or not at all. In rev-vdW-DF2, 7 differences between them of over 0.2 eV (0.61 on average) were 25% off, and 100% had the right sign. So rev-vdW-DF2 missed our pass mark (0.2 eV and 25%, with differences under 50% off and 85% right in sign). Trends between faces are barely tested. No measured case had a halogen, a precursor or a large ligand, or was on Mo or a compound. In all 26 whole reactions that were checked against tabulated enthalpies (of metal halides, carbonyls and RuO₄), all four methods put the way from the gaseous precursor to the film too far uphill, by a mean 1.6 to 1.9 eV a molecule (47% to 57% of the mean size). Their spread doesn't show this error, and how it's shared among the steps is unknown."], "members": [{"member": "Al₃Sc(111)", "note": "AlH3I* has a pose 0.51 eV lower in rev-vdW-DF2 that counts as broken, though its Al–I distance is only 3.46 Å, so its energy depends on where a bond is taken to end.", "rev-vdW-DF2": -0.58, "r²SCAN+rVV10": -0.58, "optB88-vdW": -0.54, "RPBE": -0.35}, {"member": "Al₃Ta(110)", "rev-vdW-DF2": 0.16, "r²SCAN+rVV10": 0.15, "optB88-vdW": 0.14, "RPBE": 0.09}, {"member": "Al₃Ti(110)", "rev-vdW-DF2": -0.1, "optB88-vdW": -0.1, "RPBE": -0.12}, {"member": "Cu(111)", "rev-vdW-DF2": -0.23, "r²SCAN+rVV10": -0.25, "optB88-vdW": -0.24, "RPBE": -0.23}, {"member": "D0₂₃-ZrAl₃(110)", "rev-vdW-DF2": -0.21, "r²SCAN+rVV10": -0.24, "optB88-vdW": -0.21, "RPBE": -0.27}, {"member": "γ-TiAl(110)", "note": "AlH3I* is 0.12 eV higher in rev-vdW-DF2 in the lowest pose found with no bond past the usual limit. AlH2I* is 0.13 eV higher in rev-vdW-DF2 in the lowest pose found with no bond past the usual limit.", "rev-vdW-DF2": -0.31, "r²SCAN+rVV10": -0.32, "optB88-vdW": -0.26, "RPBE": -0.22}, {"member": "η₂-CuAl(001)", "rev-vdW-DF2": 0.24, "r²SCAN+rVV10": 0.34, "optB88-vdW": 0.21, "RPBE": 0.2}, {"member": "θ-CuAl₂(001)", "rev-vdW-DF2": 0.32, "r²SCAN+rVV10": 0.48, "optB88-vdW": 0.28, "RPBE": 0.27}, {"member": "θ-CuAl₂(101)", "rev-vdW-DF2": -0.29, "r²SCAN+rVV10": -0.34, "optB88-vdW": -0.29, "RPBE": -0.45}]}, {"quantity": "the barrier, as the rise from the reactants to the highest of them, the top and the products, in eV", "methods_and_checks": ["Plane-wave PAW DFT. rev-vdW-DF2 made the structures and vibrations, from starts that learned potentials proposed, and r²SCAN+rVV10, optB88-vdW and RPBE are single points on those structures. optB88-vdW is close kin to rev-vdW-DF2, so their agreement shows little, and RPBE has no dispersion, so it binds large fragments too weakly. A star marks what is adsorbed. Each fragment is alone in its cell on a clean face, where a film that grows is crowded and rough. Energies are electronic, with no zero-point energy unless they say so. Against 15 barriers of small molecules on Ru, Rh, Ir and NiAl, derived from measurements (three are those of functionals that match molecular beams, one of them RPBE), the mean absolute error was 0.41 eV (46% of the mean size) in rev-vdW-DF2, 0.50 (55%) in r²SCAN+rVV10, 0.35 (39%) in optB88-vdW and 0.16 (18%) in RPBE. On average rev-vdW-DF2 put the 7 from the gas 0.56 eV (77%) too low, the 5 splittings on the surface 0.29 eV (31%) too low and the 3 recombinations 0.28 eV (22%) too high. In rev-vdW-DF2, 29 differences between them of over 0.2 eV (0.87 on average) were 58% off, and 86% had the right sign. So rev-vdW-DF2 missed our pass mark (0.2 eV and 25%, with differences under 50% off and 85% right in sign). RPBE met it. Trends between faces are barely tested. No measured case had a halogen, a precursor or a large ligand, or was on Mo or a silicide. In all 26 whole reactions that were checked against tabulated enthalpies (of metal halides, carbonyls and RuO₄), all four methods put the way from the gaseous precursor to the film too far uphill, by a mean 1.6 to 1.9 eV a molecule (47% to 57% of the mean size). Their spread doesn't show this error, and how it's shared among the steps is unknown."], "members": [{"member": "Al₃Sc(111)", "note": "In DFT a rough band between a minimum of the reactants and one of the products showed no saddle above both, so the top is the highest minimum on it. AlH3I* has a pose 0.51 eV lower in rev-vdW-DF2 that counts as broken, though its Al–I distance is only 3.46 Å, so its energy depends on where a bond is taken to end.", "rev-vdW-DF2": 0.0, "r²SCAN+rVV10": 0.0, "optB88-vdW": 0.0, "RPBE": 0.0}, {"member": "Al₃Ta(110)", "rev-vdW-DF2": 0.23, "r²SCAN+rVV10": 0.24, "optB88-vdW": 0.22, "RPBE": 0.2}, {"member": "Al₃Ti(110)", "r²SCAN+rVV10": 0.14, "optB88-vdW": 0.12, "RPBE": 0.14}, {"member": "Cu(111)", "note": "The saddle's mode hardly changes the reacting Al–H distance, so it's mainly another motion, such as a turn, a slide or an approach to the slab. ", "rev-vdW-DF2": 0.04, "r²SCAN+rVV10": 0.04, "optB88-vdW": 0.02, "RPBE": 0.03}, {"member": "D0₂₃-ZrAl₃(110)", "rev-vdW-DF2": 0.09, "r²SCAN+rVV10": 0.1, "optB88-vdW": 0.09, "RPBE": 0.07}, {"member": "γ-TiAl(110)", "note": "AlH3I* is 0.12 eV higher in rev-vdW-DF2 in the lowest pose found with no bond past the usual limit. AlH2I* is 0.13 eV higher in rev-vdW-DF2 in the lowest pose found with no bond past the usual limit.", "rev-vdW-DF2": 0.13, "r²SCAN+rVV10": 0.13, "optB88-vdW": 0.19, "RPBE": 0.2}, {"member": "η₂-CuAl(001)", "rev-vdW-DF2": 0.63, "r²SCAN+rVV10": 0.59, "optB88-vdW": 0.73, "RPBE": 0.8}, {"member": "θ-CuAl₂(001)", "rev-vdW-DF2": 0.65, "r²SCAN+rVV10": 0.68, "optB88-vdW": 0.6, "RPBE": 0.45}, {"member": "θ-CuAl₂(101)", "note": "In DFT a rough band between a minimum of the reactants and one of the products showed no saddle above both, so the top is the highest minimum on it.", "r²SCAN+rVV10": 0.17, "RPBE": 0.12}]}]}